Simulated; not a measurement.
{"formula": "Nb4C2AsS", "space_group": "P-6m2", "property": "electric field gradients and quadrupole couplings", "method": {"name": "r²SCAN", "program": "dft", "known_error": "In our tests on 74 crystals, 83 quadrupole couplings of various elements lay typically 10% from the measured ones, and within 25% four times in five, though small ones can be far off."}, "notes": ["The gradients are for atoms at rest. Vzz is the tensor's principal value of largest size. A coupling is the size of eQVzz/h, for the isotope's tabulated quadrupole moment Q (Stone, IAEA, INDC(NDS)-0833, 2021). A site's number counts its element's sites in the structure's order.", "At Nb1, Nb2, C and S, a coarser mesh of k-points may change the gradient by up to a quarter, or by 0.04 × 10²¹ V/m² where it is small."], "values": {"sites": {"Nb1": {"Vzz_1e21_V_per_m2": 2.77, "asymmetry": 0.0, "isotope": "93Nb", "quadrupole_coupling_size_MHz": 21.4, "highest_NQR_line_MHz": 3.57}, "Nb2": {"Vzz_1e21_V_per_m2": 1.22, "asymmetry": 0.0, "isotope": "93Nb", "quadrupole_coupling_size_MHz": 9.42, "highest_NQR_line_MHz": 1.57}, "C": {"Vzz_1e21_V_per_m2": 0.38, "asymmetry": 0.0}, "As": {"Vzz_1e21_V_per_m2": -3.73, "asymmetry": 0.0, "Vzz_axis": "along c", "isotope": "75As", "quadrupole_coupling_size_MHz": 28.1, "highest_NQR_line_MHz": 14.0}, "S": {"Vzz_1e21_V_per_m2": 3.1, "asymmetry": 0.0, "isotope": "33S", "quadrupole_coupling_size_MHz": 5.19, "highest_NQR_line_MHz": 2.6}}}, "structure": {"cell": {"a": 3.337, "c": 11.679}, "sites": [["Nb", "2g", 0, 0, 0.3479], ["Nb", "2h", "1/3", "2/3", 0.1591], ["C", "2i", "2/3", "1/3", 0.2543], ["As", "1a", 0, 0, 0], ["S", "1d", "1/3", "2/3", 0.5]], "relaxed_in": "r²SCAN", "starting_structure": "a calculated one from the Open Quantum Materials Database"}, "ground_state": {"method": "r²SCAN", "program": "dft", "energy_above_hull_meV_per_atom": 22, "magnetic_order": "none"}, "notes_on_the_results": {"notes": ["By Löwdin's projections, As's p orbital along the axis of Vzz holds 1.28 electrons, and the two across it 1.21 each on average. These counts move charge from anions to cations, so they compare only between sites with like neighbours, and to about 0.03 electron. In our tests an imbalance of under 0.2 electron followed the gradient poorly."]}, "run_times": {"this_property": ["r²SCAN single point with electric field gradients (8 atoms, 4,032 k-points): 17 s on 16 vCPUs (AMD EPYC).", "r²SCAN single point with electric field gradients (8 atoms, 2,166 k-points): 35 s on 4 vCPUs (AMD EPYC).", "r²SCAN single point (8 atoms, 1,125 k-points): 24 s on 4 vCPUs (AMD EPYC).", "Together these used 8.5 vCPU-minutes."]}}